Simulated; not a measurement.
{"series": "The ions of PdH₂₋ₙ(hfac)ₙ, in the gas", "what_changes": "the number of H ligands that hfac replaces, n", "about": "These values are gathered from the members' own records, and the series may have further members that aren't given here. A pair of members is compared in the methods that have both. The methods disagree on it if two put it in opposite orders, each by more than any stated margin, and it's otherwise too close to tell if one is within that margin. Signs are counted likewise. A percentage is null where the mean size is within the margin. Agreement between methods doesn't show that they're right.", "quantities": [{"quantity": "the vertical ionisation energy, in eV", "methods_and_checks": ["Single points in PySCF, in a triple-zeta basis with diffuse functions (quadruple zeta for CCSD(T)), on ωB97X-D3(BJ) structures, with a shared spin–orbit shift and, unless the value is vertical, zero-point energy. A member may never have been made. The check that follows covers only the members that are marked as within it. On 24 measured vertical ionisation energies of transition metals' compounds (d⁰ and d¹⁰ halides and oxides, metallocenes and two carbonyls), ωB97M-V is off by a mean of 0.22 eV (2.3%), which passes the limit of 5% that was set beforehand, as do its trends."], "members": [{"member": "PdH2", "note": "In the reference determinant of CCSD(T), PdH2⁺ at the neutral's structure is a mixture of spins (⟨S²⟩ is 0.93, against 0.75 for a pure doublet), which makes CCSD(T) and B2GP-PLYP-D3(BJ) less sure. One start of PdH2 rearranged or fell apart, and ended 1.8 eV lower in the search's def2-SVP. The values are for the intact form.", "ωB97M-V": 9.24, "PBE0-D3(BJ)": 9.25, "r²SCAN-D4": 9.22, "B2GP-PLYP-D3(BJ)": 9.42, "CCSD(T)": 8.97}, {"member": "PdH(hfac)", "note": "In the reference determinant of B2GP-PLYP-D3(BJ), PdH(hfac)⁺ at the neutral's structure is a mixture of spins (⟨S²⟩ is 0.92, against 0.75 for a pure doublet), which makes B2GP-PLYP-D3(BJ) less sure.", "ωB97M-V": 9.65, "PBE0-D3(BJ)": 9.57, "r²SCAN-D4": 9.43, "B2GP-PLYP-D3(BJ)": 9.86}, {"member": "Pd(hfac)2", "ωB97M-V": 9.78, "PBE0-D3(BJ)": 9.34, "r²SCAN-D4": 8.99, "B2GP-PLYP-D3(BJ)": 9.96}], "agreement": {"margin": 0.05, "all methods": {"on_each_member's_sign": {"agree": 3, "disagree": 0}, "on_each_pair's_order": {"agree": 1, "disagree": 2}}, "PBE0-D3(BJ) against ωB97M-V": {"on_each_member's_sign": {"agree": 3, "disagree": 0}, "on_each_pair's_order": {"agree": 2, "disagree": 1}, "mean_difference": -0.17, "mean_absolute_difference_as_percent_of_the_mean_size": 1.8, "mean_absolute_difference_in_changes_between_members_as_percent_of_their_mean_size": 83.3}, "r²SCAN-D4 against ωB97M-V": {"on_each_member's_sign": {"agree": 3, "disagree": 0}, "on_each_pair's_order": {"agree": 1, "disagree": 2}, "mean_difference": -0.343, "mean_absolute_difference_as_percent_of_the_mean_size": 3.6, "mean_absolute_difference_in_changes_between_members_as_percent_of_their_mean_size": 142.6}, "B2GP-PLYP-D3(BJ) against ωB97M-V": {"on_each_member's_sign": {"agree": 3, "disagree": 0}, "on_each_pair's_order": {"agree": 3, "disagree": 0}, "mean_difference": 0.19, "mean_absolute_difference_as_percent_of_the_mean_size": 2.0, "mean_absolute_difference_in_changes_between_members_as_percent_of_their_mean_size": 5.6}}}, {"quantity": "the adiabatic ionisation energy, in eV", "methods_and_checks": ["Single points in PySCF, in a triple-zeta basis with diffuse functions (quadruple zeta for CCSD(T)), on ωB97X-D3(BJ) structures, with a shared spin–orbit shift and, unless the value is vertical, zero-point energy. A member may never have been made. Each ion has the lowest form that any start reached. Other isomers weren't searched for, and may lie lower. The check that follows covers only the members that are marked as within it. On 23 measured adiabatic ionisation energies of transition metals' compounds (small oxides, carbonyls, Cp compounds and three monofluorides), ωB97M-V is off by a mean of 0.22 eV (2.9%), which passes the limit of 5% that was set beforehand, as do its trends."], "members": [{"member": "PdH2", "note": "PdH2⁺ has 1 new H–H contact at a bonding distance (0.79 Å). So this value isn't comparable with an intact ion's. One start of PdH2 rearranged or fell apart, and ended 1.8 eV lower in the search's def2-SVP. The values are for the intact form.", "ωB97M-V": 6.51, "PBE0-D3(BJ)": 6.77, "r²SCAN-D4": 7.16, "B2GP-PLYP-D3(BJ)": 6.59, "CCSD(T)": 6.61}, {"member": "PdH(hfac)", "note": "PdH(hfac)⁺ has 1 stretched or broken Pd–H bond (2.98 Å) and 1 new O–H contact at a bonding distance (0.97 Å). So this value isn't comparable with an intact ion's.", "ωB97M-V": 7.37, "PBE0-D3(BJ)": 7.51, "r²SCAN-D4": 7.92, "B2GP-PLYP-D3(BJ)": 7.6}, {"member": "Pd(hfac)2", "ωB97M-V": 9.47, "PBE0-D3(BJ)": 9.28, "r²SCAN-D4": 9.04, "B2GP-PLYP-D3(BJ)": 9.6}], "agreement": {"margin": 0.05, "all methods": {"on_each_member's_sign": {"agree": 3, "disagree": 0}, "on_each_pair's_order": {"agree": 3, "disagree": 0}}, "PBE0-D3(BJ) against ωB97M-V": {"on_each_member's_sign": {"agree": 3, "disagree": 0}, "on_each_pair's_order": {"agree": 3, "disagree": 0}, "mean_difference": 0.07, "mean_absolute_difference_as_percent_of_the_mean_size": 2.5, "mean_absolute_difference_in_changes_between_members_as_percent_of_their_mean_size": 15.2}, "r²SCAN-D4 against ωB97M-V": {"on_each_member's_sign": {"agree": 3, "disagree": 0}, "on_each_pair's_order": {"agree": 3, "disagree": 0}, "mean_difference": 0.257, "mean_absolute_difference_as_percent_of_the_mean_size": 7.0, "mean_absolute_difference_in_changes_between_members_as_percent_of_their_mean_size": 36.5}, "B2GP-PLYP-D3(BJ) against ωB97M-V": {"on_each_member's_sign": {"agree": 3, "disagree": 0}, "on_each_pair's_order": {"agree": 3, "disagree": 0}, "mean_difference": 0.147, "mean_absolute_difference_as_percent_of_the_mean_size": 1.9, "mean_absolute_difference_in_changes_between_members_as_percent_of_their_mean_size": 5.1}}}, {"quantity": "the adiabatic electron affinity, in eV", "methods_and_checks": ["Single points in PySCF, in a triple-zeta basis with diffuse functions (quadruple zeta for CCSD(T)), on ωB97X-D3(BJ) structures, with a shared spin–orbit shift and, unless the value is vertical, zero-point energy. A member may never have been made. Each ion has the lowest form that any start reached. Other isomers weren't searched for, and may lie lower. The check that follows covers only the members that are marked as within it. On 36 measured adiabatic electron affinities of transition metals' compounds (mostly oxides and carbonyls, with only two halides), ωB97M-V is off by a mean of 0.20 eV (9.8%), which passes the limit of 12% that was set beforehand, as do its trends."], "members": [{"member": "PdH2", "note": "One start of PdH2 rearranged or fell apart, and ended 1.8 eV lower in the search's def2-SVP. The values are for the intact form.", "ωB97M-V": 2.28, "PBE0-D3(BJ)": 2.14, "r²SCAN-D4": 2.08, "B2GP-PLYP-D3(BJ)": 2.17, "CCSD(T)": 2.29}, {"member": "PdH(hfac)", "ωB97M-V": 2.58, "PBE0-D3(BJ)": 2.53, "r²SCAN-D4": 2.5, "B2GP-PLYP-D3(BJ)": 2.51}, {"member": "Pd(hfac)2", "ωB97M-V": 2.87, "PBE0-D3(BJ)": 2.66, "r²SCAN-D4": 2.48, "B2GP-PLYP-D3(BJ)": 2.8}], "agreement": {"margin": 0.05, "all methods": {"on_each_member's_sign": {"agree": 3, "disagree": 0}, "on_each_pair's_order": {"agree": 2, "disagree": 0, "too_close_to_tell": 1}}, "PBE0-D3(BJ) against ωB97M-V": {"on_each_member's_sign": {"agree": 3, "disagree": 0}, "on_each_pair's_order": {"agree": 3, "disagree": 0}, "mean_difference": -0.133, "mean_absolute_difference_as_percent_of_the_mean_size": 5.2, "mean_absolute_difference_in_changes_between_members_as_percent_of_their_mean_size": 27.1}, "r²SCAN-D4 against ωB97M-V": {"on_each_member's_sign": {"agree": 3, "disagree": 0}, "on_each_pair's_order": {"agree": 2, "disagree": 0, "too_close_to_tell": 1}, "mean_difference": -0.223, "mean_absolute_difference_as_percent_of_the_mean_size": 8.7, "mean_absolute_difference_in_changes_between_members_as_percent_of_their_mean_size": 52.5}, "B2GP-PLYP-D3(BJ) against ωB97M-V": {"on_each_member's_sign": {"agree": 3, "disagree": 0}, "on_each_pair's_order": {"agree": 3, "disagree": 0}, "mean_difference": -0.0833, "mean_absolute_difference_as_percent_of_the_mean_size": 3.2, "mean_absolute_difference_in_changes_between_members_as_percent_of_their_mean_size": 6.8}}}, {"quantity": "the peak of the total cross section for ionisation by electrons, in Å²", "methods_and_checks": ["The binary-encounter-Bethe (BEB) model, on PySCF's Hartree–Fock orbitals with its threshold moved to DFT's ionisation energy, or on G₀W₀'s levels from ωB97X-D3(BJ). Both have core potentials beyond Ne. On 1 measured peak cross section of a transition metal's compound, BEB on Hartree–Fock's levels is off by 0.30 Å² (2.0%), but that is too few to judge."], "members": [{"member": "PdH2", "note": "One start of PdH2 rearranged or fell apart, and ended 1.8 eV lower in the search's def2-SVP. The values are for the intact form.", "BEB on Hartree–Fock's levels": 5.92, "BEB on G₀W₀'s levels": 7.22}, {"member": "PdH(hfac)", "BEB on Hartree–Fock's levels": 19.9, "BEB on G₀W₀'s levels": 24.4}, {"member": "Pd(hfac)2", "BEB on Hartree–Fock's levels": 33.0}], "agreement": {"BEB on G₀W₀'s levels against BEB on Hartree–Fock's levels": {"on_each_member's_sign": {"agree": 2, "disagree": 0}, "on_each_pair's_order": {"agree": 1, "disagree": 0}, "mean_difference": 2.9, "mean_absolute_difference_as_percent_of_the_mean_size": 22.5, "mean_absolute_difference_in_changes_between_members_as_percent_of_their_mean_size": 22.9}}}, {"quantity": "the mean static electronic polarisability, in Å³", "methods_and_checks": ["ωB97M-V without its VV10 term, in PySCF, with all electrons in x2c-TZVPPall and diffuse functions. The polarisability is the electronic part alone, from the dipole in small static fields. The check that follows covers only the members that are marked as within it. On 16 measured polarisabilities (of hydrides, halides, three metallocenes and OsO4), ωB97M-V is off by a mean of 0.31 Å³ (3.6%), which passes the limit of 6% that was set beforehand, as do its trends."], "members": [{"member": "PdH2", "note": "One start of PdH2 rearranged or fell apart, and ended 1.8 eV lower in the search's def2-SVP. The values are for the intact form.", "ωB97M-V": 5.67}, {"member": "PdH(hfac)", "ωB97M-V": 15.9}, {"member": "Pd(hfac)2", "ωB97M-V": 27.6}]}]}